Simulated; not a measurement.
{"formula": "Zn2BeO3", "space_group": "Imm2", "property": "elastic stiffness", "method": {"name": "r²SCAN, from the stresses under strains of about 1% with the atoms relaxed, at 0 K", "program": "dft", "known_error": "In our tests of r²SCAN on semiconductors and insulators without moments, the bulk modulus was typically 6% from the measured one (167 crystals), and the shear modulus 4%, mostly too high (57)."}, "notes": ["The constants are the independent ones, in Voigt's notation, with x along a and y in the plane of a and b.", "The first three moduli are a polycrystal's, as Hill's means of Reuss's and Voigt's bounds, and they give the sound speeds and the Debye temperature. The hydrostatic bulk modulus is a single crystal's, in the limit of zero pressure. The minimum conductivity is Cahill's estimate of what vibrations alone would carry in the same solid fully disordered, at high temperature, and isn't the crystal's.", "An elastically stable crystal can still have unstable vibrations.", "The remaining notes are on the crystal's structure and ground state.", "The gap of an oxide of Zn, Cd, In or tetravalent Sn in r²SCAN is often half the real one."], "values": {"bulk_modulus_GPa": 168, "shear_modulus_GPa": 65.5, "young_modulus_GPa": 174, "poisson_ratio": 0.33, "elastically_stable": true, "elastic_constants_GPa": {"C11": 246, "C12": 75.3, "C13": 131, "C22": 310, "C23": 158, "C33": 236, "C44": 98.4, "C55": 88.6, "C66": 33.7}, "density_g_per_cm3": 5.25, "hydrostatic_bulk_modulus_GPa": 166, "bulk_modulus_bounds_GPa": [166, 169], "shear_modulus_bounds_GPa": [58.4, 72.6], "universal_anisotropy_index": 1.2, "bulk_over_shear_modulus": 2.56, "young_moduli_along_x_y_z_GPa": [172, 203, 117], "linear_compressibilities_along_x_y_z_per_TPa": [2.69, 1.78, 1.55], "longitudinal_sound_speed_km_per_s": 6.97, "transverse_sound_speed_km_per_s": 3.53, "mean_sound_speed_km_per_s": 3.96, "debye_temperature_K": 549, "minimum_lattice_thermal_conductivity_W_per_m_K": 1.7}, "structure": {"cell": {"a": 2.985, "b": 9.104, "c": 4.371}, "sites": [["Zn", "4d", 0, 0.3382, 0], ["Be", "2a", 0, 0, 0.0028], ["O", "2b", 0, 0.5, 0.298], ["O", "4d", 0, 0.1483, 0.2114]], "relaxed_in": "r²SCAN", "starting_structure": "a calculated one from the Alexandria database"}, "ground_state": {"method": "r²SCAN", "program": "dft", "energy_above_hull_meV_per_atom": 64, "magnetic_order": "none"}, "run_times": {"this_property": ["r²SCAN relaxation in a fixed cell for the elastic constants, 7 runs (6 atoms, 320 k-points): from 7 s (1 step) to 30 s (4 steps) on 4 vCPUs (Intel Xeon), summing to 2.1 min."]}}